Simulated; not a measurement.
{"material": "amorphous SiO₂/largely crystalline HfO₂ with an oxide layer of 50% Nd and 50% Sc, at 3.6×10¹⁴ cations/cm²", "family": "thinner and thicker dipole layers between amorphous silica and largely crystalline hafnia", "design": {"dopant": "Sc", "codopant": "Nd", "share": 50, "cations": 4}, "added_cations_1e14_per_cm2": {"Nd": 1.81, "Sc": 1.81}, "method": "Learned potentials made this structure. NEP89 quenched the two films, and PET-MAD relaxed them, and then, with every mass set to 25 u, melted the middle of the stack at 5000 K, held it at 3200 K for 4.5 ps, cooled it to 1400 K in 9 ps and then to 100 K, and relaxed it. r²SCAN in our DFT code at 500 eV (PAW, Γ point, dipole correction) then relaxed it for up to 12 steps, towards 0.12 eV/Å. Atoms tagged 0 stayed where the potentials put them, and those tagged 2 moved as one body. The undoped stacks' and crystalline oxides' values were calculated beforehand in our DFT code, with the same PAW files. A threshold shift is the vacuum step of a blank, which is the same stack with a layer of HfO₂, less this stack's. The learned potential is poor for open 4f shells, so it melted La in place of Nd, and only the DFT relaxation tells the two apart. There Nd is trivalent, with its 4f electrons held in the core, so their levels are left out of the gap. The blank's layer has as many cations as this one. What HSE06 adds to the blank is taken from a blank with eight. No cell was tested for whether bonds still join the silica to the hafnia.", "check_against_measurements": "At this dose the method failed its check. With La, Al and Y, mean shifts from the blank were 0.165 V off, where predicting no shift gives 0.166, though the three came out in the measured order. From the stack with no layer, which wasn't the check's zero, they were 0.05 V off. The measured values were interpolated or scaled from other doses, and the other elements and quantities are unchecked at this one. No measured shift was compared for Nd. Measured with Sc alone, in other stacks: −0.05 V for a whole film of its oxide, with fixed charge taken out (Adachi et al., ECS Transactions 11(4), 157, 2007).", "limits": "There is no silicon channel, gate metal or fixed charge, and the layer was put at the interface by hand. The potentials have no explicit long-range electrostatics. PET-MAD's energies favour large dipoles more than r²SCAN's do, so it probably exaggerates differences between layers. The slab's free faces can set its gap. The melt's height is fixed by an assumed volume for each oxide, which the added thickness mostly repeats.", "note": "This is one small glass. Its step scatters from glass to glass by 0.6 to 1.2 V, depending on the layer, so only the mean of many is a prediction. A state's shares are as our DFT code divides it among the atoms, and another division would give other shares.", "caution": "Some of these results are doubtful; see the notes after them.", "zero_of_the_shifts": "The blank only adds HfO₂ to HfO₂, which should shift nothing, yet its vacuum step lies 0.21 ± 0.05 V from that of the stack with no layer, for an unknown cause. So the zero of these shifts is unsure by about that much, and those from the blank were mostly more negative than the measured ones.", "threshold_shift_of_all_cells_V": {"mean": -0.239, "standard_error": 0.07, "cells": 127, "mean_from_the_stack_with_no_layer": -0.028}, "r2SCAN": {"vacuum_step_hafnia_less_silica_eV": -2.612, "slab_gap_eV": 3.24, "highest_filled_state_shares": {"Si": 0.05, "O": 0.95, "Hf": 0.0, "Sc": 0.0, "Nd": 0.0}, "lowest_empty_state_shares": {"Si": 0.0, "O": 0.39, "Hf": 0.61, "Sc": 0.0, "Nd": 0.0}, "threshold_shift_V": 1.431, "largest_force_left_eV_per_angstrom": 0.449, "dopants": {"Nd": {"effective_coordination_number": 5.2, "oxygen_bond_angstrom": 2.363, "share_of_its_oxygens_on_Si": 0.11, "share_of_its_oxygens_on_Hf": 1.0}, "Sc": {"effective_coordination_number": 5.54, "oxygen_bond_angstrom": 2.106, "share_of_its_oxygens_on_Si": 0.1, "share_of_its_oxygens_on_Hf": 1.0}}, "Si_O_Si_bridges": 47, "oxygens_on_one_Si": 3, "O_O_bonds": 0}, "structure_from_the_learned_potentials": {"cell_angstrom": [10.5, 10.5, 28.0], "elements": "Si O O O O O O O O O Si Si O Si O O O O O Si O O Si Si Si O O Si O O O O O Si Si Si Si O O O Si O Si O O Si O Si O O O O O O O Si Si O O Si O Si Si O O Si O O O O O Si Hf Hf O Hf Hf O O O Hf O Hf O O O O O O O O O O O Hf Hf O O O O O O O O O O O Hf O O O Hf O Hf Hf O Hf O O Hf O Hf Hf O O Hf O O Hf O O Hf Hf O Hf O O O Hf O Hf O O Hf O O O Sc Nd O O Nd O Sc", "tags": "0100100000001111101000011001101000111101010101101010101100100110000111101112121222122222222111221122211212211212121112121222111221112121111212211111111111", "positions_angstrom": [[1.001, 0.464, 6.334], [0.788, 9.14, 9.982], [0.733, 9.462, 5.708], [10.414, 1.648, 5.993], [2.769, 8.633, 11.83], [9.079, 9.995, 8.672], [3.467, 5.588, 7.547], [7.79, 6.24, 5.346], [2.524, 7.428, 5.721], [0.857, 7.606, 7.659], [3.625, 1.691, 6.798], [9.263, 5.832, 5.929], [7.948, 3.593, 12.457], [4.234, 9.362, 11.738], [5.552, 2.39, 12.934], [6.136, 4.337, 11.074], [7.228, 6.491, 11.824], [1.061, 4.887, 7.896], [0.929, 10.365, 12.295], [0.24, 6.236, 8.289], [2.949, 3.075, 7.285], [9.174, 3.035, 8.026], [0.988, 7.881, 6.057], [7.742, 4.924, 11.453], [2.363, 3.907, 11.298], [4.939, 6.402, 5.398], [7.831, 2.153, 5.968], [0.588, 1.357, 11.659], [0.168, 6.397, 9.877], [4.55, 7.909, 7.478], [4.961, 2.039, 10.301], [6.599, 3.22, 8.026], [0.977, 0.293, 7.94], [2.572, 4.368, 8.159], [8.312, 2.153, 11.834], [0.076, 10.353, 9.168], [0.174, 6.121, 11.474], [7.416, 8.874, 10.497], [10.41, 6.859, 5.336], [4.452, 10.388, 12.927], [3.802, 6.824, 6.513], [8.006, 2.229, 10.216], [9.294, 2.764, 6.402], [8.209, 4.745, 9.838], [5.089, 1.95, 6.13], [6.45, 7.634, 11.033], [2.656, 4.043, 9.71], [7.906, 3.385, 9.003], [1.778, 2.428, 11.659], [3.947, 0.714, 8.031], [0.111, 1.12, 10.141], [9.305, 6.053, 7.553], [9.838, 1.99, 12.395], [6.349, 5.993, 7.508], [1.448, 5.147, 11.798], [5.165, 3.163, 11.561], [7.565, 9.588, 9.002], [6.233, 4.165, 5.571], [0.421, 7.66, 12.148], [6.339, 5.727, 5.902], [6.504, 0.295, 8.776], [4.982, 0.71, 9.34], [1.217, 8.946, 11.517], [2.498, 0.951, 5.886], [7.126, 8.416, 7.983], [6.422, 2.822, 6.439], [9.533, 4.225, 5.677], [9.356, 5.491, 12.062], [5.644, 7.077, 9.752], [3.792, 3.933, 11.981], [4.433, 9.973, 10.252], [5.906, 7.376, 8.213], [1.928, 3.072, 18.455], [8.63, 2.993, 18.524], [7.232, 0.855, 15.366], [8.763, 7.034, 22.235], [5.295, 8.062, 18.562], [1.759, 8.288, 20.65], [3.432, 6.932, 18.458], [1.762, 0.314, 20.845], [3.512, 9.7, 21.134], [5.261, 8.288, 20.652], [6.934, 5.495, 17.343], [0.015, 5.884, 22.658], [3.511, 3.078, 22.605], [8.762, 5.562, 20.849], [0.012, 8.324, 22.607], [5.26, 3.038, 20.649], [7.008, 3.076, 22.605], [7.011, 8.327, 22.61], [3.513, 0.637, 22.659], [0.231, 7.256, 15.097], [1.692, 9.062, 17.07], [10.465, 9.435, 18.949], [3.512, 4.449, 21.134], [0.012, 9.699, 21.137], [3.115, 7.072, 15.466], [5.45, 6.862, 16.766], [0.012, 3.076, 22.603], [7.011, 0.637, 22.664], [1.762, 3.039, 20.649], [7.041, 9.409, 18.979], [9.148, 1.381, 17.496], [3.512, 5.887, 22.661], [3.531, 9.454, 18.976], [8.761, 8.289, 20.652], [5.264, 0.313, 20.845], [0.019, 0.004, 17.098], [3.411, 9.818, 15.402], [5.261, 5.563, 20.846], [8.643, 9.39, 16.927], [7.011, 9.699, 21.139], [3.486, 1.742, 18.791], [1.763, 7.034, 22.232], [5.185, 2.861, 18.477], [8.437, 4.159, 16.887], [6.996, 0.353, 17.226], [8.761, 0.312, 20.85], [5.346, 9.425, 17.075], [5.262, 1.784, 22.232], [0.017, 3.806, 18.88], [8.762, 1.785, 22.234], [5.261, 7.034, 22.235], [7.01, 5.888, 22.659], [3.553, 4.256, 18.984], [6.158, 0.687, 13.668], [6.499, 8.991, 14.422], [0.012, 0.637, 22.659], [1.763, 1.786, 22.232], [6.999, 6.878, 18.85], [0.05, 6.857, 18.323], [1.7, 7.915, 18.684], [7.01, 4.45, 21.134], [1.582, 1.313, 17.282], [0.013, 4.45, 21.133], [5.286, 4.278, 16.968], [6.964, 4.254, 19.017], [6.94, 1.765, 18.677], [8.699, 8.027, 18.447], [1.764, 5.564, 20.842], [1.776, 8.551, 15.103], [3.508, 8.328, 22.604], [8.761, 3.038, 20.65], [3.503, 0.221, 17.333], [7.634, 0.764, 12.396], [0.163, 9.94, 15.188], [1.992, 4.379, 16.888], [4.902, 8.358, 15.336], [8.736, 8.586, 14.659], [5.105, 1.401, 16.973], [5.301, 8.177, 12.024], [10.389, 5.424, 16.366], [8.382, 6.826, 16.657], [3.676, 5.56, 16.976]]}, "structure_after_r2SCAN": {"cell_angstrom": [10.5, 10.5, 28.0], "elements": "Si O O O O O O O O O Si Si O Si O O O O O Si O O Si Si Si O O Si O O O O O Si Si Si Si O O O Si O Si O O Si O Si O O O O O O O Si Si O O Si O Si Si O O Si O O O O O Si Hf Hf O Hf Hf O O O Hf O Hf O O O O O O O O O O O Hf Hf O O O O O O O O O O O Hf O O O Hf O Hf Hf O Hf O O Hf O Hf Hf O O Hf O O Hf O O Hf Hf O Hf O O O Hf O Hf O O Hf O O O Sc Nd O O Nd O Sc", "tags": "0100100000001111101000011001101000111101010101101010101100100110000111101112121222122222222111221122211212211212121112121222111221112121111212211111111111", "positions_angstrom": [[1.001, 0.464, 6.334], [0.72, 9.168, 10.053], [0.733, 9.462, 5.708], [10.414, 1.648, 5.993], [2.804, 8.706, 11.668], [9.079, 9.995, 8.672], [3.467, 5.588, 7.547], [7.79, 6.24, 5.346], [2.524, 7.428, 5.721], [0.857, 7.606, 7.659], [3.625, 1.691, 6.798], [9.263, 5.832, 5.929], [7.86, 3.698, 12.412], [4.205, 9.506, 11.801], [5.351, 2.555, 12.494], [6.176, 4.48, 10.809], [7.103, 6.528, 11.818], [1.061, 4.887, 7.896], [0.896, 10.336, 12.47], [0.24, 6.236, 8.289], [2.949, 3.075, 7.285], [9.174, 3.035, 8.026], [0.988, 7.881, 6.057], [7.744, 5.03, 11.369], [2.28, 3.896, 11.273], [4.939, 6.402, 5.398], [7.831, 2.153, 5.968], [0.597, 1.378, 11.712], [0.213, 6.432, 9.868], [4.55, 7.909, 7.478], [4.892, 2.299, 9.959], [6.599, 3.22, 8.026], [0.977, 0.293, 7.94], [2.572, 4.368, 8.159], [8.27, 2.251, 11.859], [0.074, 10.364, 9.171], [0.149, 6.132, 11.448], [7.462, 8.917, 10.508], [10.41, 6.859, 5.336], [4.141, 10.435, 13.127], [3.802, 6.824, 6.513], [7.971, 2.228, 10.244], [9.294, 2.764, 6.402], [8.29, 4.748, 9.794], [5.089, 1.95, 6.13], [6.43, 7.739, 11.047], [2.456, 3.886, 9.674], [7.906, 3.385, 9.003], [1.851, 2.386, 11.8], [3.947, 0.714, 8.031], [0.179, 1.106, 10.194], [9.305, 6.053, 7.553], [9.813, 2.039, 12.37], [6.349, 5.993, 7.508], [1.3, 5.041, 11.826], [5.074, 3.414, 11.176], [7.565, 9.588, 9.002], [6.233, 4.165, 5.571], [0.509, 7.601, 12.158], [6.339, 5.727, 5.902], [6.504, 0.295, 8.776], [5.003, 0.818, 9.282], [1.224, 8.906, 11.543], [2.498, 0.951, 5.886], [7.126, 8.416, 7.983], [6.422, 2.822, 6.439], [9.533, 4.225, 5.677], [9.261, 5.608, 11.956], [5.59, 7.214, 9.772], [3.774, 4.241, 11.714], [4.506, 10.281, 10.432], [5.906, 7.376, 8.213], [1.405, 4.45, 18.319], [8.114, 4.353, 18.376], [6.675, 1.877, 15.217], [8.234, 8.414, 22.098], [4.744, 9.399, 18.432], [1.23, 9.669, 20.514], [2.887, 8.308, 18.318], [1.234, 1.694, 20.709], [2.983, 11.081, 20.998], [4.733, 9.669, 20.516], [6.424, 6.861, 17.21], [-0.514, 7.265, 22.522], [2.983, 4.458, 22.469], [8.233, 6.942, 20.712], [-0.517, 9.704, 22.471], [4.732, 4.418, 20.513], [6.479, 4.457, 22.468], [6.482, 9.707, 22.474], [2.984, 2.018, 22.522], [-0.194, 8.583, 14.982], [1.187, 10.466, 16.916], [9.973, 10.834, 18.84], [2.983, 5.83, 20.998], [-0.517, 11.079, 21.0], [2.59, 8.438, 15.348], [4.895, 8.171, 16.697], [-0.516, 4.456, 22.467], [6.482, 2.017, 22.527], [1.234, 4.419, 20.513], [6.511, 10.792, 18.841], [8.588, 2.737, 17.337], [2.984, 7.267, 22.525], [2.987, 10.834, 18.854], [8.232, 9.669, 20.516], [4.735, 1.693, 20.708], [-0.482, 1.388, 16.976], [2.892, 11.229, 15.265], [4.732, 6.944, 20.709], [8.196, 10.731, 16.848], [6.483, 11.08, 21.002], [2.968, 3.126, 18.637], [1.235, 8.414, 22.096], [4.671, 4.223, 18.341], [7.947, 5.529, 16.756], [6.475, 1.668, 17.159], [8.232, 1.693, 20.713], [4.778, 10.749, 16.954], [4.734, 3.165, 22.096], [-0.51, 5.198, 18.742], [8.233, 3.165, 22.098], [4.733, 8.415, 22.098], [6.482, 7.268, 22.522], [3.029, 5.633, 18.854], [5.866, 1.132, 13.61], [6.154, 9.748, 14.584], [-0.516, 2.017, 22.523], [1.234, 3.166, 22.096], [6.476, 8.254, 18.723], [-0.45, 8.248, 18.212], [1.19, 9.34, 18.532], [6.482, 5.83, 20.998], [1.044, 2.71, 17.173], [-0.516, 5.83, 20.997], [4.773, 5.621, 16.84], [6.46, 5.638, 18.879], [6.429, 3.146, 18.57], [8.201, 9.373, 18.335], [1.236, 6.944, 20.706], [1.271, 9.988, 14.874], [2.979, 9.708, 22.468], [8.232, 4.419, 20.514], [2.985, 1.585, 17.184], [7.574, 0.938, 12.618], [-0.307, 11.33, 15.064], [1.449, 5.758, 16.765], [4.305, 9.586, 15.23], [8.392, 9.848, 14.669], [4.636, 2.731, 16.884], [5.388, 8.44, 12.07], [9.889, 6.79, 16.352], [7.914, 8.171, 16.587], [3.148, 6.908, 16.834]]}, "notes_on_the_results": {"known_limit": "Where our DFT code holds a lanthanide's 4f shell in the core, it uses pslibrary's PAW files with an added f projector. That projector was set by agreement with VASP, so a repeat in VASP isn't wholly independent. "}, "run_times": ["melt and quench of 2 cells with the learned potential PET-MAD, 64 runs (154 atoms): 2,997 to 4,966 s each on 4 vCPUs (AMD EPYC, Intel Xeon).", "r²SCAN relaxation in our DFT code, 128 runs (154 atoms): 98 to 805 s each on 16 vCPUs (AMD EPYC, Intel Xeon).", "HSE06 single point in our DFT code, 4 runs (154 atoms): 372 to 585 s each on 16 vCPUs (AMD EPYC)."]}